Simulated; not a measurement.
{"formula": "AgZn2Cl5", "space_group": "Cmcm", "property": "orbital make-up of the electronic states", "method": {"name": "r²SCAN+rVV10, with Löwdin's projections of the states", "program": "our DFT code", "known_error": "In our tests on 61 crystals, our DFT code and VASP agreed within 0.05 eV on a centre and 1 point on a share nine times in ten, but another choice of orbitals often changes a share by 10 to 60% of itself, and typically moves a centre by 0.1 eV, or by 0.3 for an early metal's d and 0.7 for a metal's p."}, "notes": ["Our DFT code projects the states on free atoms' orbitals, made orthogonal by Löwdin's method, and our own script averages over energy, so counts and shares are approximate.", "A shell's centre is the mean energy of the middle 80% of its filled states, over all its element's atoms, and its marks are the means around their 10% and 90% points. Its count includes its share of the bonds, so a formally empty shell has one too.", "In our tests against measurement (in arXiv:1505.05245 and arXiv:2007.11150), r²SCAN put the d states of Zn and Cd 1.6 to 3.2 eV too high.", "Energies are from the valence-band top, and states are counted down to −12 eV, or −17 for Zn 3d and Cl 3p. A shell may have gaps between its marks, so its centre is a mean and needn't be a level. Weight in a distant band can pull a mark far out, and the centre too.", "The shares of the highest filled and the lowest empty state are means over any states that are degenerate with them. Those within 0.3 eV can differ, since a flatter band nearby can outweigh that state.", "The remaining notes are on the crystal's structure and ground state.", "r²SCAN+rVV10 puts Cu's and Ag's filled d levels too high, so such a compound's gap is typically 1 to 2 eV too narrow, and can close."], "caution": "Some of these results are doubtful; see the notes after them.", "structure": {"cell": {"a": 3.645, "b": 12.91, "c": 17.449}, "sites": [["Ag", "4c", 0, -0.0066, 0.25], ["Zn", "8f", 0, 0.2511, 0.1258], ["Cl", "4c", 0, 0.3291, 0.25], ["Cl", "8f", 0, 0.0815, 0.1242], ["Cl", "8f", 0, 0.1726, 0.5724]], "relaxed_in": "r²SCAN+rVV10", "starting_structure": "a calculated one from the Alexandria database"}, "values": {"filled_shells": {"Ag 4d": {"electrons_per_atom": 9.9, "centre_eV": -1.4, "lower_mark_eV": -2.9, "upper_mark_eV": -0.2}, "Zn 3d": {"electrons_per_atom": 10.0, "centre_eV": -5.62, "lower_mark_eV": -6.0, "upper_mark_eV": -4.2}, "Cl 3p": {"electrons_per_atom": 5.6, "centre_eV": -2.24, "lower_mark_eV": -4.8, "upper_mark_eV": -0.5}}, "shares_within_0.3_eV_of_the_valence_band_top_percent": {"Cl 3p": 58, "Ag 4d": 39, "Zn 3d": 1, "the rest": 2}, "shares_within_0.3_eV_of_the_conduction_band_bottom_percent": {"Cl 3p": 15, "Ag 4d": 1, "the rest": 84}, "shares_of_the_highest_filled_state_percent": {"Cl 3p": 54, "Ag 4d": 44, "Zn 3d": 1, "the rest": 1}, "shares_of_the_lowest_empty_state_percent": {"Cl 3p": 12, "Ag 4d": 1, "the rest": 86}}, "ground_state": {"method": "r²SCAN+rVV10", "program": "our DFT code", "energy_above_hull_meV_per_atom": 70, "magnetic_order": "none"}, "notes_on_the_results": {"notes": ["The rest of the states lies in shells that aren't named, such as most elements' outer s, or in no orbital, as between the atoms. At the conduction-band bottom it is so large that the named shells are a poor description. Most metals' empty p shells aren't projected on, so their neighbours' counts and shares take in part of that weight."]}, "run_times": {"this_property": ["Our DFT code, r²SCAN+rVV10 single point with density of states (16 atoms, 147 k-points, 1,024-point k-mesh for the density of states): 68 s on 16 vCPUs (Intel Xeon)."]}}